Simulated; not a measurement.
{"formula": "CsVBr3", "space_group": "P6_3/mmc", "property": "magnetic ground state among collinear orders", "method": {"name": "r²SCAN+U+rVV10 (U = 1 eV on V)", "program": "dft", "known_error": "On oxides and halides with a U in our tests, it told rightly whether a magnet has a net moment or is an antiferromagnet in 158 of 184, missed measured ordered moments by 0.3 μB on average, and gave an order to 10 of 11 that really have none. Its competing phases and elements may have used one too. Put on one zero, their energies agreed within 0.13 meV per atom in nine of ten, but about one magnetic run in fifty ended in another state."}, "notes": ["The moments are spins alone, and a site's is that within a sphere whose radius is about 0.4 of its atom's shortest bond.", "In our tests on five chlorides and bromides, the gap in r²SCAN with a U was up to 1.5 eV too narrow."], "caution": "Some of these results are doubtful; see the notes after them.", "structure": {"cell": {"a": 7.534, "c": 6.305}, "sites": [["Cs", "2c", "1/3", "2/3", 0.25], ["V", "2a", 0, 0, 0], ["Br", "6h", 0.8374, 0.6748, 0.25]], "relaxed_in": "r²SCAN+U+rVV10 (U = 1 eV on V)", "starting_structure": "a measured one from the Crystallography Open Database"}, "values": {"magnetic_order": "antiferromagnetic", "kind_of_order_is_decided_in_this_method": true, "net_moment_μB_per_formula_unit": 0.0, "site_moments_μB": {"V": [2.54, -2.54]}, "list_of_orders": [{"order": "the ground state's order (spins opposed in all of the V–V pairs at 3.22 Å and 2/3 at 7.51 Å)", "energy_meV_per_magnetic_atom": -82}, {"order": "spins opposed in all of the V–V pairs at 3.22 Å and none at 7.51 Å", "energy_meV_per_magnetic_atom": -81}, {"order": "spins opposed in half of the V–V pairs at 3.22 Å and 2/3 at 7.51 Å", "energy_meV_per_magnetic_atom": -42}, {"order": "spins opposed in half of the V–V pairs at 3.22 Å and none at 7.51 Å", "energy_meV_per_magnetic_atom": -42}, {"order": "parallel spins", "energy_meV_per_magnetic_atom": 0}]}, "measured": ["The measured magnetic order is antiferromagnetic, in a 120° triangular pattern, by neutron scattering, at low temperature (quoted by Collins and Petrenko, arXiv:cond-mat/9706153, 1997).", "The measured ordered moment of its V atoms is 1.87 μB, at a low temperature, by neutron scattering (quoted by Collins and Petrenko, arXiv:cond-mat/9706153, 1997).", "A real order can be non-collinear, or repeat over a longer distance than any of the few arrangements that are calculated.", "An ordered moment that is measured by neutrons includes the orbital part, and in an antiferromagnet is lowered by zero-point fluctuations of the spins, while a calculated one is the spin within a sphere."], "ground_state": {"method": "r²SCAN+U+rVV10", "program": "dft", "energy_above_hull_meV_per_atom": 0}, "notes_on_the_results": {"notes": ["By their coarse meshes of k-points, the list's energies can be several meV off.", "Spins are opposed in all of the V–V pairs at 3.15 Å. The spins form alternating (102) layers, 2.8 Å apart.", "This is the lowest state found from seven collinear starts. The list's distances and energies, per V, are from rougher runs with fewer k-points, on the structure relaxed from parallel spins. With the two compared states relaxed and with the full k-points, this state lies 90 meV per V below parallel spins. The list leaves out further states, from −0.4 up."]}}